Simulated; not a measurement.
{"formula": "KMnF3", "space_group": "I4/mcm", "property": "refractive index and optical absorption", "method": {"name": "r²SCAN+U by independent particles, moved to HSE06's gap, without excitons, local fields, phonons or spin–orbit coupling", "program": "dft", "known_error": "We have no test on magnets, and in our tests on 54 other crystals with direct gaps over 1.2 eV, it missed the refractive index measured below the gap by 3% on average."}, "notes": ["In a magnet one shift for all transitions is crude, and those within an ion's own shell, which colour many such crystals, are missing.", "The onsets share the error of HSE06's gap. We have no test on such salts of divalent manganese, and in our tests on ten ionic halides without moments, to which it gave 4 to 6 eV, HSE06 was 1.1 to 2.6 eV narrower than the measured band gap.", "The remaining notes are on the crystal's structure and ground state.", "In our tests on five chlorides and bromides, the gap in r²SCAN with a U was up to 1.5 eV too narrow. We have tested no fluoride, whose gap may be several eV too narrow.", "r²SCAN+U can choose the wrong magnetic order, or give one to a crystal that really has none."], "values": {"refractive_index_at_long_wavelengths": 1.47, "electronic_permittivity": 2.17, "refractive_index_at_589_nm": 1.48, "birefringence_at_long_wavelengths": 0.002, "birefringence_at_589_nm": 0.003, "abbe_number": 75, "onset_of_direct_absorption_at_1_per_μm_eV": 6.31, "onset_above_band_gap_eV": 1.1, "onset_of_direct_absorption_at_10_per_μm_eV": 6.88, "direct_absorption_at_589_nm_per_μm": 0, "efficiency_of_an_ideal_solar_cell_0.5_μm_thick_by_direct_absorption_percent": 0.0}, "measured": ["Measured on KMnF3 (Pm-3m): electronic permittivity 2.07 (infrared reflection).", "Measured on KMnF3 (cubic perovskite, Pm-3m): electronic permittivity 2.1.", "Measured on KMnF3 (Pm-3m): refractive index 1.447 (at 589 nm).", "Measured on KMnF3 (cubic, Pm-3m): refractive index 1.4464 (at 605 nm, 298 K).", "Measured on KMnF3 (cubic, Pm-3m): refractive index 1.4472 (at 579.1 nm, 298 K)."], "structure": {"cell": {"a": 5.89, "c": 8.446}, "sites": [["K", "4b", 0, 0.5, 0.25], ["Mn", "4c", 0, 0, 0], ["F", "4a", 0, 0, 0.25], ["F", "8h", 0.2126, 0.7126, 0]], "relaxed_in": "r²SCAN+U (U = 1.7 eV on Mn)", "starting_structure": "a calculated one from the Materials Project"}, "ground_state": {"method": "r²SCAN+U", "program": "dft", "energy_above_hull_meV_per_atom": 0, "magnetic_order": "antiferromagnetic"}, "notes_on_the_results": {"notes": ["Every transition is moved up by 1.05 eV, which makes the least direct gap 5.32 eV, as in HSE06. The band gap in HSE06 is 5.22 eV, and without phonons nothing is absorbed between the two.", "The transition across r²SCAN+U's least direct gap, at Γ, is forbidden or nearly so: its Kane energy 2|p|²/m is under 0.01 eV. No transition at that point up to 3.0 eV higher has a mean Kane energy of 1 eV.", "Direct absorption that is under 1 per μm, but can still matter in a thick piece, begins at the least direct gap of 5.32 eV.", "Some polarisation reaches 1 per μm at 6.25 eV, and at 6.35 eV all of them do, a spread of 0.10 eV. By axis, it is first reached at 6.35 eV across c and 6.25 eV along c.", "Up to 12 eV, the mean ε₂, smoothed, has peaks of 0.29 at 6.9 eV, 2.1 at 7.9 eV and 2.2 at 10.4 eV."]}, "run_times": {"this_property": ["HSE06 single point with band energies (10 atoms, 75 k-points, bands at 4 k-points, spin-polarised): 33 s on 16 vCPUs (AMD EPYC).", "r²SCAN+U single point with independent-particle optics, 2 runs (10 atoms, 7×7×7 k-mesh, spin-polarised): 42 s (1 k-point for the optics, 29 empty bands) and 10 min (42 empty bands) on 4 vCPUs (AMD EPYC).", "Together these used 52 vCPU-minutes."]}}